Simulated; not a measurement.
{"property": "how strain changes a hop's barrier", "host": "bixbyite Sc2O3", "formula": "Sc2O3", "defect": "an interstitial S", "symbol": "S_i", "method": "Plane-wave PAW DFT, in a supercell of 160 sites with one k-point away from Γ, Gaussian smearing of 0.01 eV and no symmetry, at 0 K and without vibrations, dispersion or spin–orbit coupling. The starts are the lowest form and the highest saddle of the lowest path for long-range travel that a search with elastic bands had found in r²SCAN, without strain and with an older build. r²SCAN relaxed the atoms to 0.005 eV/Å without strain, and to 0.01 at each strain of the series. The saddle, to twice those forces, came from a minimum-mode search that tested its curvature and order once but not its ends, and was mostly followed by relaxations across that mode and our own Newton steps along it. HSE06 and PBEsol each moved the atoms again, without strain. Each method has its own lattice and elastic constants, and its cutoff's middle is 570 eV in r²SCAN, 510 eV in HSE06 and 510 eV in PBEsol. Each relaxed cell was searched for lower electronic states. A strained one starts from the unstrained structure and magnetic order, so another form may come lower under strain. Dipoles come from the stress less the perfect supercell's, averaged over the defect's own symmetry. Charged formation energies have Kumagai and Oba's correction, with r²SCAN's static permittivity and its slope in the strain. Their dipoles take the band edge's own slope, in place of the program's estimated offset. A barrier is a plain difference of energies.", "known_error": "This kind missed its check against measurements. The main methods missed five measured migration volumes, all small, by 93% of their mean size on average. Only one was in a host with a gap, germanium, where r²SCAN has the right sign but over twice the size. No saddle's anisotropy was checked. A migration volume can depend on the supercell's size, mostly in oxides and Ge. In r²SCAN a larger supercell changed 13 of 77 migration volumes by over 10% and 0.5 Å³, with a median of 19% among those. Ten of them were among the 32 in oxides, and two among the five in Ge.", "definitions": "Strain and stress are positive in tension. The conventional cell's a lies along x and its b in the plane of x and y, and tensors are listed as xx, yy, zz, yz, xz and xy. The elastic dipole is minus the formation energy's slope in the strain, with the atoms' chemical potentials fixed. The relaxation volume is that energy's slope in the pressure, where 1 Å³ is 6.24 meV/GPa. It's the crystal's change of volume at a fixed number of sites. An atom's listed neighbours are only its nearest, and may leave out bonds that are over about a tenth longer. A charged defect's values depend on where its electrons go, and have the Fermi level tied to the valence band's top unless they name the conduction band. Where a strain splits either edge, dipoles and slopes take its mean. The barrier is the saddle's energy over the lowest form's, which needn't lie beside it, and leaves out the defect's formation. The migration dipole is the saddle's less the mean over the lowest form's orientations, and a positive migration volume means that pressure raises the barrier. Under biaxial strain the crystal is a film on the named plane with a free face, and under uniaxial stress a bar along the named direction with free sides, both by linear elasticity. Slopes are for the printed orientation under each equivalent plane or direction. The series takes at each sign the one that lowers the energy most, as if the defect could turn, and does so for the form and the saddle separately, so it gives the easiest copy of this hop, which needn't be enough for long-range travel. The barrier's slopes hold only while a strain splits the lowest form's orientations by less than kT.", "notes": ["Another form lay within 0.15 eV of the lowest, and could fall below it under strain.", "This charge needn't be the stable one at a given Fermi level."], "host_crystal": {"space_group": "Ia-3", "a_b_c_Å": {"r²SCAN": [9.834, 9.834, 9.834], "HSE06": [9.825, 9.825, 9.825], "PBEsol": [9.788, 9.788, 9.788]}, "volume_per_atom_Å3": {"r²SCAN": 11.89, "HSE06": 11.85, "PBEsol": 11.72}, "bulk_modulus_GPa": {"r²SCAN": 182, "HSE06": 182, "PBEsol": 179}, "elastic_constants_in_r²SCAN_GPa": {"C11": 288, "C12": 129, "C44": 93}, "band_gap_eV": {"r²SCAN": 4.44, "HSE06": 5.71, "PBEsol": 3.86}, "gap_under_pressure_meV_per_GPa": {"r²SCAN": 8.3, "HSE06": 8.1, "PBEsol": 6.1}}, "lowest_form": {"charge": 2, "net_spin_μB": 0, "structure_in_r²SCAN": {"point_group_within_0.1_Å": "1", "in_words": "One S lies between the sites, with 2 O at 1.60 to 1.61 Å. One Sc lies between the sites, with 6 O at 1.99 to 2.26 Å, 1 S at 2.50 Å and 4 Sc at 2.77 to 2.79 Å. A site of Sc, which in the perfect crystal has 6 neighbours at a mean 2.12 Å, is empty, with 3 O at 2.03 to 2.19 Å and 3 O at 2.35 to 2.38 Å from its middle. The host's other largest moves are O by 0.31 Å.", "nearest_atoms_Å": ["Sc -0.16 1.30 0.11", "S 0.32 -1.13 -0.23", "O 0.64 -1.77 1.20", "O -1.04 -1.75 -0.82", "O -1.66 1.12 -1.19", "O 1.37 1.09 1.38", "O -1.48 0.66 1.65", "O 1.22 0.79 -1.55", "O -1.05 3.11 1.14", "O 0.71 3.13 -0.88", "Sc -0.20 1.93 2.81", "Sc -2.82 1.95 0.49", "Sc 2.51 1.97 -0.28", "Sc -0.13 1.96 -2.59"]}, "Bader_charges_and_volumes_in_r²SCAN": "S +1.21 e and 13.6 Å³; Sc +1.95 e and 7.9 Å³; the perfect host's O -1.40 e and 14.1 Å³; the perfect host's Sc +2.10 e and 8.6 Å³", "elastic_dipole_eV": {"r²SCAN": [17.5, 17.3, 19.0, -1.5, -3.1, 0.0], "HSE06": [17.4, 17.4, 19.1, -1.4, -3.1, -0.1], "PBEsol": [17.1, 16.4, 18.4, -1.4, -2.8, -0.1]}, "relaxation_volume_Å3": {"r²SCAN": 15.8, "HSE06": 15.8, "PBEsol": 15.5}, "relaxation_volume_with_the_Fermi_level_at_the_conduction_band_Å3": {"r²SCAN": 18.4, "HSE06": 18.4, "PBEsol": 17.4}}, "saddle": {"charge": 2, "net_spin_μB": 0, "structure_in_r²SCAN": {"point_group_within_0.1_Å": "1", "in_words": "One S lies between the sites, with 1 O at 1.64 Å, 1 O at 1.95 Å and 1 Sc at 2.38 Å. The host's other largest moves are Sc by 0.46 Å, O by 0.41 Å, Sc by 0.37 Å and O by 0.37 Å.", "nearest_atoms_Å": ["S 0.00 0.00 0.00", "O -1.64 0.12 -0.02", "O 0.32 0.11 1.92", "Sc -0.80 1.94 -1.13", "Sc -0.94 -1.60 1.62", "O 0.73 -2.52 0.08"]}, "Bader_charges_and_volumes_in_r²SCAN": "S +0.81 e and 12.3 Å³", "elastic_dipole_eV": {"r²SCAN": [11.2, 30.1, 8.2, -1.6, -0.3, -1.7], "HSE06": [11.1, 30.5, 7.8, -2.0, 0.2, -1.4], "PBEsol": [10.6, 28.4, 7.7, -1.2, -0.4, -1.4]}, "relaxation_volume_Å3": {"r²SCAN": 14.5, "HSE06": 14.5, "PBEsol": 13.9}, "relaxation_volume_with_the_Fermi_level_at_the_conduction_band_Å3": {"r²SCAN": 17.1, "HSE06": 17.1, "PBEsol": 15.9}}, "hop": {"largest_moves_between_its_ends": "S by (0.3, -0.4, 1.4) Å, Sc by (-0.9, -0.6, 0.7) Å and O by (0.5, -0.2, 0.8) Å", "barrier_eV": {"r²SCAN": 1.24, "HSE06": 1.37, "PBEsol": 1.0}, "migration_dipole_eV": {"r²SCAN": [-6.7, 12.1, -9.8, -1.6, -0.3, -1.7], "HSE06": [-6.9, 12.5, -10.2, -2.0, 0.2, -1.4], "PBEsol": [-6.7, 11.1, -9.6, -1.2, -0.4, -1.4]}, "migration_volume_Å3": {"r²SCAN": -1.3, "HSE06": -1.3, "PBEsol": -1.6}, "slopes_of_the_barrier": {"meV_per_%_of_biaxial_strain": {"(0 0 1)": {"r²SCAN": -142, "HSE06": -146, "PBEsol": -132}, "(0 1 0)": {"r²SCAN": 274, "HSE06": 281, "PBEsol": 265}, "(1 0 0)": {"r²SCAN": -84, "HSE06": -84, "PBEsol": -77}}, "meV_per_%_of_strain_under_uniaxial_stress": {"[1 1 0]": {"r²SCAN": -33, "HSE06": -38, "PBEsol": -33}, "[1 -1 0]": {"r²SCAN": -75, "HSE06": -72, "PBEsol": -67}, "[1 0 -1]": {"r²SCAN": 101, "HSE06": 109, "PBEsol": 96}, "[1 0 1]": {"r²SCAN": 109, "HSE06": 104, "PBEsol": 105}, "[0 1 -1]": {"r²SCAN": -52, "HSE06": -56, "PBEsol": -44}, "[0 1 1]": {"r²SCAN": -12, "HSE06": -7, "PBEsol": -14}}}, "classical_rates_with_an_assumed_prefactor_of_1e13_per_s": {"at_400_°C": {"log10_of_hops_per_s": {"r²SCAN": 3.7, "HSE06": 2.8, "PBEsol": 5.5}, "factor_at_1_GPa_of_pressure": {"r²SCAN": 1.1, "HSE06": 1.2, "PBEsol": 1.2}, "range_of_the_methods_in_decades": 2.7}}}, "agreement_of_the_methods": "Each of the defect's volumes and slopes has 3 methods. Of the 14 that aren't close to zero, they agree on every sign, and their range is a median 9% of the largest size.", "series_in_r²SCAN": {"hydrostatic_pressure": {"volume_change_%": [-1.5, 0.0, 1.5], "pressure_GPa": [2.83, 0.0, -2.64], "lowest_form": {"mean_distance_from_S_to_its_2_nearest_O_Å": [1.599, 1.602, 1.604]}, "saddle": {"mean_distance_from_S_to_its_1_nearest_O_Å": [1.643, 1.644, 1.645]}, "barrier_eV": [1.215, 1.239, 1.259]}, "biaxial_strain_on_(0 0 1)_unless_another_is_named": {"strain_%": [-2.0, -1.0, 0.0, 1.0, 2.0], "stress_GPa": [-6.42, -3.11, 0.0, 2.92, 5.64], "volume_change_per_unit_strain": 1.1, "lowest_form": {"plane": ["(0 0 1)", "(0 0 1)", null, "(0 1 0)", "(0 1 0)"], "mean_distance_from_S_to_its_2_nearest_O_Å": [1.599, 1.6, 1.602, 1.605, 1.608]}, "saddle": {"plane": ["(0 1 0)", "(0 1 0)", null, "(0 0 1)", "(0 0 1)"], "mean_distance_from_S_to_its_1_nearest_O_Å": [1.646, 1.645, 1.644, 1.647, 1.65]}, "barrier_eV": [0.709, 0.979, 1.239, 1.107, 0.973]}, "uniaxial_stress_along_[1 1 0]_unless_another_is_named": {"strain_%": [-1.0, 0.0, 1.0], "stress_GPa": [-2.34, 0.0, 2.25], "volume_change_per_unit_strain": 0.42, "lowest_form": {"direction": ["[1 0 1]", null, "[1 0 -1]"], "mean_distance_from_S_to_its_2_nearest_O_Å": [1.599, 1.602, 1.601]}, "saddle": {"direction": ["[1 0 1]", null, "[1 -1 0]"], "mean_distance_from_S_to_its_1_nearest_O_Å": [1.644, 1.644, 1.644]}, "barrier_eV": [1.155, 1.239, 1.201]}}, "run_times": ["r²SCAN relaxation and search for lower states of the perfect supercell, in the DFT code (160 atoms): 311 s on 8 vCPUs (AMD EPYC).", "r²SCAN relaxation and search for lower states, in the DFT code (161 atoms): 506 s on 8 vCPUs (AMD EPYC 9755).", "r²SCAN relaxations and searches for lower states under strain of the perfect supercell, in the DFT code, 6 runs (160 atoms): 551 to 1,122 s each on 8 vCPUs (AMD EPYC).", "r²SCAN relaxations and searches for lower states under strain, in the DFT code (161 atoms): 3,111 s on 8 vCPUs (AMD EPYC 9755).", "r²SCAN saddle search and search for lower states, in the DFT code (161 atoms): 1,289 s on 8 vCPUs (AMD EPYC 9755).", "r²SCAN saddle searches and searches for lower states under strain, in the DFT code (161 atoms): 3,463 s on 8 vCPUs (AMD EPYC 9755).", "HSE06 relaxation and search for lower states of the perfect supercell, in the DFT code (160 atoms): 33 s on one H200.", "HSE06 relaxation and search for lower states, in the DFT code (161 atoms): 39 s on one H100.", "HSE06 saddle search and search for lower states, in the DFT code (161 atoms): 86 s on one H100.", "PBEsol relaxation and search for lower states of the perfect supercell, in the DFT code (160 atoms): 114 s on 8 vCPUs (AMD EPYC).", "PBEsol relaxation and search for lower states, in the DFT code (161 atoms): 182 s on 8 vCPUs (AMD EPYC 9755).", "PBEsol saddle search and search for lower states, in the DFT code (161 atoms): 268 s on 8 vCPUs (AMD EPYC 9755)."]}